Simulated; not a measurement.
{"series": "Ions by the loss of L from GeCl4L (L neutral), in the gas", "what_changes": "the ligand L", "about": "These values are gathered from the members' own records, and the series may have further members that aren't given here. A pair of members is compared in the methods that have both. The methods disagree on it if two put it in opposite orders, each by more than any stated margin, and it's otherwise too close to tell if one is within that margin. Signs are counted likewise. A percentage is null where the mean size is within the margin. Agreement between methods doesn't show that they're right.", "quantities": [{"quantity": "the threshold at 0 K of dissociative ionisation, in eV", "methods_and_checks": ["A threshold is the least energy that an electron has to bring for the parts at rest, with no barrier or resonance calculated, and a negative one means that the step gives out energy. Single points in PySCF, in a triple-zeta basis with diffuse functions (quadruple zeta for CCSD(T)), on ωB97X-D3(BJ) structures, with a shared spin–orbit shift and, unless the value is vertical, zero-point energy. A member may never have been made. Each ion has the lowest form that any start reached. Other isomers weren't searched for, and may lie lower. The check that follows covers only the members that are marked as within it. On 16 measured thresholds of dissociative ionisation (of halomethanes, three hydrides and three carbonyls), ωB97M-V is off by a mean of 0.25 eV (2.1%), which passes the limit of 3% that was set beforehand, as do its trends."], "members": [{"member": "e⁻ + GeCl4(PMe3) → GeCl4⁺ + PMe3 + 2 e⁻ (L = PMe3, trimethylphosphine)", "ωB97M-V": 11.69, "PBE0-D3(BJ)": 11.68, "r²SCAN-D4": 11.56, "B2GP-PLYP-D3(BJ)": 11.81}, {"member": "e⁻ + GeCl4(NH3) → GeCl4⁺ + NH3 + 2 e⁻ (L = NH3, ammine)", "ωB97M-V": 11.47, "PBE0-D3(BJ)": 11.31, "r²SCAN-D4": 11.25, "B2GP-PLYP-D3(BJ)": 11.45, "CCSD(T)": 11.54}, {"member": "e⁻ + GeCl4(NHMe2) → GeCl4⁺ + HNMe2 + 2 e⁻ (L = NHMe2, dimethylamine)", "ωB97M-V": 11.67, "PBE0-D3(BJ)": 11.49, "r²SCAN-D4": 11.43, "B2GP-PLYP-D3(BJ)": 11.69}, {"member": "e⁻ + GeCl4(NMe3) → GeCl4⁺ + NMe3 + 2 e⁻ (L = NMe3, trimethylamine)", "ωB97M-V": 11.58, "PBE0-D3(BJ)": 11.38, "r²SCAN-D4": 11.32, "B2GP-PLYP-D3(BJ)": 11.63}, {"member": "e⁻ + GeCl4(py) → GeCl4⁺ + pyridine + 2 e⁻ (L = py, pyridine)", "ωB97M-V": 11.49, "PBE0-D3(BJ)": 11.32, "r²SCAN-D4": 11.26, "B2GP-PLYP-D3(BJ)": 11.54}], "agreement": {"margin": 0.05, "all methods": {"on_each_member's_sign": {"agree": 5, "disagree": 0}, "on_each_pair's_order": {"agree": 8, "disagree": 0, "too_close_to_tell": 2}}, "PBE0-D3(BJ) against ωB97M-V": {"on_each_member's_sign": {"agree": 5, "disagree": 0}, "on_each_pair's_order": {"agree": 8, "disagree": 0, "too_close_to_tell": 2}, "mean_difference": -0.144, "mean_absolute_difference_as_percent_of_the_mean_size": 1.2, "mean_absolute_difference_in_changes_between_members_as_percent_of_their_mean_size": 64.5}, "r²SCAN-D4 against ωB97M-V": {"on_each_member's_sign": {"agree": 5, "disagree": 0}, "on_each_pair's_order": {"agree": 8, "disagree": 0, "too_close_to_tell": 2}, "mean_difference": -0.216, "mean_absolute_difference_as_percent_of_the_mean_size": 1.9, "mean_absolute_difference_in_changes_between_members_as_percent_of_their_mean_size": 45.2}, "B2GP-PLYP-D3(BJ) against ωB97M-V": {"on_each_member's_sign": {"agree": 5, "disagree": 0}, "on_each_pair's_order": {"agree": 8, "disagree": 0, "too_close_to_tell": 2}, "mean_difference": 0.044, "mean_absolute_difference_as_percent_of_the_mean_size": 0.4, "mean_absolute_difference_in_changes_between_members_as_percent_of_their_mean_size": 50.0}}}, {"quantity": "the threshold at 0 K of dissociative attachment, with the electron on what remains, in eV", "methods_and_checks": ["A threshold is the least energy that an electron has to bring for the parts at rest, with no barrier or resonance calculated, and a negative one means that the step gives out energy. Single points in PySCF, in a triple-zeta basis with diffuse functions (quadruple zeta for CCSD(T)), on ωB97X-D3(BJ) structures, with a shared spin–orbit shift and, unless the value is vertical, zero-point energy. A member may never have been made. Each ion has the lowest form that any start reached. Other isomers weren't searched for, and may lie lower. Thresholds of attachment aren't checked against measurements."], "members": [{"member": "e⁻ + GeCl4(PMe3) → GeCl4⁻ + PMe3 (L = PMe3, trimethylphosphine)", "ωB97M-V": -1.57, "PBE0-D3(BJ)": -1.45, "r²SCAN-D4": -1.59, "B2GP-PLYP-D3(BJ)": -1.37}, {"member": "e⁻ + GeCl4(NH3) → GeCl4⁻ + NH3 (L = NH3, ammine)", "ωB97M-V": -1.79, "PBE0-D3(BJ)": -1.81, "r²SCAN-D4": -1.9, "B2GP-PLYP-D3(BJ)": -1.73, "CCSD(T)": -1.65}, {"member": "e⁻ + GeCl4(NHMe2) → GeCl4⁻ + HNMe2 (L = NHMe2, dimethylamine)", "ωB97M-V": -1.59, "PBE0-D3(BJ)": -1.63, "r²SCAN-D4": -1.72, "B2GP-PLYP-D3(BJ)": -1.49}, {"member": "e⁻ + GeCl4(NMe3) → GeCl4⁻ + NMe3 (L = NMe3, trimethylamine)", "ωB97M-V": -1.68, "PBE0-D3(BJ)": -1.74, "r²SCAN-D4": -1.83, "B2GP-PLYP-D3(BJ)": -1.55}, {"member": "e⁻ + GeCl4(py) → GeCl4⁻ + pyridine (L = py, pyridine)", "ωB97M-V": -1.77, "PBE0-D3(BJ)": -1.81, "r²SCAN-D4": -1.89, "B2GP-PLYP-D3(BJ)": -1.65}], "agreement": {"margin": 0.05, "all methods": {"on_each_member's_sign": {"agree": 5, "disagree": 0}, "on_each_pair's_order": {"agree": 8, "disagree": 0, "too_close_to_tell": 2}}, "PBE0-D3(BJ) against ωB97M-V": {"on_each_member's_sign": {"agree": 5, "disagree": 0}, "on_each_pair's_order": {"agree": 8, "disagree": 0, "too_close_to_tell": 2}, "mean_difference": -0.008, "mean_absolute_difference_as_percent_of_the_mean_size": 3.3, "mean_absolute_difference_in_changes_between_members_as_percent_of_their_mean_size": 61.3}, "r²SCAN-D4 against ωB97M-V": {"on_each_member's_sign": {"agree": 5, "disagree": 0}, "on_each_pair's_order": {"agree": 8, "disagree": 0, "too_close_to_tell": 2}, "mean_difference": -0.106, "mean_absolute_difference_as_percent_of_the_mean_size": 6.3, "mean_absolute_difference_in_changes_between_members_as_percent_of_their_mean_size": 45.2}, "B2GP-PLYP-D3(BJ) against ωB97M-V": {"on_each_member's_sign": {"agree": 5, "disagree": 0}, "on_each_pair's_order": {"agree": 8, "disagree": 0, "too_close_to_tell": 2}, "mean_difference": 0.122, "mean_absolute_difference_as_percent_of_the_mean_size": 7.3, "mean_absolute_difference_in_changes_between_members_as_percent_of_their_mean_size": 50.0}}}]}